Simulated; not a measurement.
{"formula": "Ca2Ta2O7", "space_group": "Cmcm", "property": "band gap", "method": {"name": "HSE06, without phonons or spin–orbit coupling, but for the values that name the coupling", "program": "dft"}, "notes": ["The change that spin–orbit coupling makes to the gap is from HSE06 made self-consistent with it.", "Coordinates of k are in the reciprocal axes of the conventional cell."], "caution": "The crystal's structure or ground state is in some doubt; see the notes after the results.", "structure": {"cell": {"a": 3.892, "b": 27.05, "c": 5.585}, "sites": [["Ca", "4c", 0, 0.2808, 0.25], ["Ca", "4c", 0, 0.5566, 0.25], ["Ta", "4c", 0, 0.1603, 0.25], ["Ta", "4c", 0, 0.9457, 0.25], ["O", "4a", 0, 0, 0], ["O", "4c", 0, 0.454, 0.25], ["O", "4c", 0, 0.6485, 0.25], ["O", "8f", 0, 0.099, 0.0142], ["O", "8f", 0, 0.2079, 0.0048]], "relaxed_in": "r²SCAN", "starting_structure": "a guess, made by putting other elements into another crystal's structure, and relaxing or resizing it with learned potentials"}, "values": {"band_gap_eV": 4.43, "gap_type": "direct", "valence_top_at": "Γ", "conduction_bottom_at": "Γ", "least_direct_gap_eV": 4.43, "band_gap_with_spin_orbit_eV": 4.41, "least_direct_gap_with_spin_orbit_eV": 4.41}, "ground_state": {"method": "r²SCAN", "program": "dft", "energy_above_hull_meV_per_atom": 36, "band_gap_eV": 3.42, "band_gap_with_spin_orbit_eV": 3.39, "magnetic_order": "none"}, "notes_on_the_results": {"notes": ["The valence bands are as high at a point near k = (0.33, 0, 0), to within 0.01 eV.", "The remaining notes are on the crystal's structure and ground state.", "The crystal lies 36 meV per atom above another structure of this formula, one built by analogy with a form of Ca₂Nb₂O₇, in space group P2_1.", "Another structure of this formula, a measured one (COD 1001177) in space group Fd-3m, lies 21 meV per atom below the crystal."], "on_the_method": {"known_error": "In our tests on 35 oxides of early transition metals to which it gave over 4 eV, HSE06's gap was always wider than the measured one, mostly an edge of absorption, by 1.0 eV on average."}}, "run_times": {"this_property": ["HSE06 single point with band energies, 2 runs (22 atoms): 17 s (15 k-points, bands at 2 k-points) and 40 s (36 k-points, bands at 6 k-points) on 16 vCPUs (AMD EPYC).", "HSE06+SOC single point with band energies (22 atoms, 15 k-points, bands at 2 k-points): 84 s on 32 vCPUs (AMD EPYC).", "Together these used 60 vCPU-minutes."]}}